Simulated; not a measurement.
{"formula": "ZrAu4Ga2", "space_group": "R-3m", "property": "Mössbauer parameters", "of": {"nucleus": "197Au"}, "method": {"name": "r²SCAN", "program": "dft", "known_error": "Those of linear gold(I) were 11 to 38% too small, and those of square-planar gold(III) up to 1.9 mm/s off, most of all where the measured one is near zero."}, "notes": ["Spin–orbit coupling is left out, which can move the gradients at and beside Au. In our tests it moved some heavy elements' by next to nothing, and Bi's in Bi₂Se₃ by over half.", "The line was fitted to shifts from −1.47 to +2.45 mm/s, so one outside that range may be further off."], "structure": {"cell": {"a": 4.37, "c": 23.442}, "sites": [["Zr", "3a", 0, 0, 0], ["Au", "6c", 0, 0, 0.1333], ["Au", "6c", 0, 0, 0.3943], ["Ga", "6c", 0, 0, 0.246]], "relaxed_in": "r²SCAN", "starting_structure": "a calculated one from the Alexandria database"}, "values": {"sites": {"Au1": {"isomer_shift_mm_per_s": null, "quadrupole_splitting_mm_per_s": -0.64, "Vzz_1e21_V_per_m2": -6.0, "asymmetry": 0, "Vzz_axis": "along c (towards a neighbouring Ga)"}, "Au2": {"isomer_shift_mm_per_s": null, "quadrupole_splitting_mm_per_s": 2.02, "Vzz_1e21_V_per_m2": 19.1, "asymmetry": 0, "Vzz_axis": "along c"}}}, "ground_state": {"method": "r²SCAN", "program": "dft", "energy_above_hull_meV_per_atom": 81, "magnetic_order": "none"}, "notes_on_the_results": {"notes": ["The parameters are for atoms at rest. Velocities are for the γ ray of 77.3 keV. The splitting has the sign of eQVzz, for the ground level's tabulated quadrupole moment Q of +547 mb (Stone, IAEA, INDC(NDS)-0833, 2021). A site's number counts its element's sites in the structure's order.", "At Au1 the isomer shift comes out as +1.41 mm/s.", "At Au2 the isomer shift comes out as +4.85 mm/s.", "By Löwdin's projections in the DFT code, Au1's d orbitals hold 9.66 electrons, and dxy + dx²−y² − (dxz + dyz)/2 − dz² is +0.05, with z along the axis of Vzz; Au2's d orbitals hold 9.57 electrons, and dxy + dx²−y² − (dxz + dyz)/2 − dz² is −0.09, with z along the axis of Vzz. These counts move charge from anions to cations, so they compare only between sites with like neighbours, and to about 0.03 electron. A positive imbalance makes Vzz more positive, but uneven p orbitals, which aren't counted, often outweigh it.", "The isomer shift is against a source in Pt, from the density at the nucleus by a straight line that is fitted to the measured shifts of 12 sites. It misses those by nearly a fifth of their range, so the shift isn't given as a value."]}, "run_times": {"this_property": ["r²SCAN single point with electric field gradients (7 atoms, 3,200 k-points): 39 s on 4 vCPUs (Intel Xeon).", "r²SCAN single point with electric field gradients on a coarser k-mesh as a check (7 atoms, 1,728 k-points): 82 s on 4 vCPUs (Intel Xeon).", "r²SCAN single point (7 atoms, 864 k-points): 41 s on 4 vCPUs (Intel Xeon).", "Together these used 11 vCPU-minutes."]}}